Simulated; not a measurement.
{"formula": "K2MnF6", "space_group": "Fm-3m", "property": "lattice thermal conductivity", "of": {"temperature_K": 300}, "method": {"name": "the phonons' Boltzmann equation with three-phonon, four-phonon and isotope scattering but none by spins, and wave-like tunnelling between branches, on forces from r²SCAN+U", "program": "The DFT code, phono3py 4.13 and FourPhonon 1.3, with our own scripts for the force constants", "known_error": "In our tests near 300 K, some in PBEsol, crystals that were too anharmonic for this method or had imaginary modes came out at 0.3 to 4 times the measured value."}, "notes": ["The crystal is taken as perfectly ordered, and any mixing of its elements on one kind of site, as in a solid solution, would usually lower the conductivity, and greatly if their masses differ widely.", "Wavevectors q are in the reciprocal axes of the conventional cell.", "The remaining notes are on the crystal's structure and ground state.", "In our tests on five chlorides and bromides, the gap in r²SCAN with a U was up to 1.5 eV too narrow. We have tested no fluoride, whose gap may be several eV too narrow.", "r²SCAN+U can choose the wrong magnetic order, or give one to a crystal that really has none."], "caution": "Some of these results are doubtful; see the notes after them.", "structure": {"cell": {"a": 8.123}, "sites": [["K", "8c", 0.25, 0.25, 0.25], ["Mn", "4a", 0, 0, 0], ["F", "24e", 0.2228, 0, 0]], "relaxed_in": "r²SCAN+U (U = 1.7 eV on Mn)", "starting_structure": "a calculated one from the Materials Project"}, "values": {"conductivity_W_per_m_K": null}, "ground_state": {"method": "r²SCAN+U", "program": "dft", "energy_above_hull_meV_per_atom": 5, "magnetic_order": "antiferromagnetic", "kind_of_order_is_decided_in_this_method": false}, "notes_on_the_results": {"notes": ["The conductivity isn't settled, since at 300 K the calculated widths of its phonons are on average 22.3% of their frequencies, counting none as over 100%, and we trust this perturbation theory only up to 8%. Without four-phonon scattering, whose calculated rates are unsure once they are so high, the mean width would be 6.1%. The fitted force constants give no imaginary phonon.", "The solution itself came to 0.76 W/(m K), as a mean over directions. That and the figures below may be far off, and count as no values. In our tests, crystals that were too anharmonic mostly came out at 0.4 to 0.9 times their measured conductivities, but CuI at 4 times. The force constants were fitted to the forces in 28 randomly displaced supercells, with Born charges found by perturbation theory with PBEsol+U, on the crystal as relaxed in that, with a U of 3.9 eV on Mn.", "The forces are those of the antiferromagnetic state that was calculated, at 0 K. Its spins then have less symmetry than the crystal, so the fit averages the force constants over their domains, and misses the harmonic forces by 0.6%. Heat that the spins carry is left out, and so is their scattering of phonons. That scattering would lower the lattice's part, above all where the spins are disordered. In our test at 300 K, MnF₂, MnO and MnTe, and NiO and Fe₂O₃ with a U, came out at 0.7 to 1.4 times their measured conductivities, but Cr₂O₃ at 3.4 times.", "The heat capacity is 2.33 MJ/(m³ K). In displacements as large as classical thermal motion's, the cubic forces are 19% of the harmonic ones. The strongest bonds set that figure, which says little of a loosely held atom. Over all the modes, most of which carry little heat, the phonons' widths are on average 22.3% of their frequencies, and would be 6.1% without four-phonon scattering. Four-phonon collisions make 34% of the scattering of those that carry the heat.", "Half of the heat is carried by phonons below 34 cm⁻¹, and nine tenths below 98, in a spectrum that reaches 688 and whose widest gap runs from 341 to 510. Half is carried by free paths of over 7.0 nm, in modes that hold 0.63% of the heat capacity. Half is carried by phonons that are faster than 1.9 km/s, and half by those that live longer than 2.6 ps. These medians follow whichever modes still carry the heat, so more scattering can raise them.", "By frequency, in steps of 50 cm⁻¹ from zero, the shares of the heat are 70, 20, 3, 0, 0, 1 and 2%, with 4% above 350. By branch, counted from the lowest at each wavevector, the first 6 carry 32, 30, 23, 1, 0 and 5%, and the other 21 together 10%.", "These are the 8 modes with the largest shares of the heat on this mesh of 1,331 wavevectors, each with its number of equivalent wavevectors, its frequency, speed and lifetime, and their joint share: branch 3 at q = (1/11, 1/11, 1/11), ×8, 23 cm⁻¹, 3.5 km/s, 9.2 ps, 8.1%; branch 1 at q = (2/11, 2/11, 0), ×12, 19 cm⁻¹, 1.8 km/s, 25 ps, 6.3%; branch 2 at q = (1/11, 1/11, 1/11), ×8, 12 cm⁻¹, 1.9 km/s, 19 ps, 4.5%; branch 1 at q = (1/11, 1/11, 1/11), ×8, 12 cm⁻¹, 1.9 km/s, 19 ps, 4.5%; branch 3 at q = (2/11, 0, 0), ×6, 26 cm⁻¹, 3.4 km/s, 7.4 ps, 4.2%; branch 3 at q = (3/11, 1/11, 1/11), ×24, 43 cm⁻¹, 3.3 km/s, 2.6 ps, 4.1%; branch 1 at q = (3/11, 1/11, 1/11), ×24, 24 cm⁻¹, 2.0 km/s, 6.8 ps, 3.9%; branch 2 at q = (3/11, 1/11, 1/11), ×24, 24 cm⁻¹, 1.9 km/s, 5.7 ps, 2.9%. The modes nearest Γ also stand for the longer waves that the mesh misses, so their shares, and those of the lowest frequencies, depend on the mesh. The four-phonon rates are sampled at random, so the lifetime and share of a mode that is scattered mostly that way can be far off.", "It would be 86% higher without four-phonon scattering, the same with one isotope of each element, and the same by relaxation times, which treat every collision as resisting the flow. The rise without four-phonon scattering is more than those collisions' share suggests, partly since it rests on modes with little other scattering, which are sampled coarsely. Tunnelling between modes gives 38% of it, or 0.29 W/(m K), which is left out of the shares of the heat above. Our own correction for the longest sound waves, which phono3py's mesh samples poorly, gives 8% of the conductivity. In grains of 100 nm, whose walls scatter every phonon, it is 0.70 W/(m K), or 92% as much. That includes 0.29 W/(m K) of tunnelling, which was calculated again with the walls' scattering added to the modes' widths. Of the heat in those grains, tunnelling aside, half is carried below 38 cm⁻¹ and nine tenths below 112, and the lowest three branches carry 82%. Tunnelling isn't calculated again for the mean values without four-phonon scattering and with one isotope of each element, but is held at 0.29 W/(m K).", "By the fitted force constants, the lowest optical mode at Γ is 59 cm⁻¹, with 100% of its kinetic energy on F; and the lowest mode of the waves that double the cell, at L, is 46 cm⁻¹, moving the atoms mostly across the wavevector, with 50% of its kinetic energy on F, 27% on Mn and 24% on K. A mode can be low because its atoms are heavy, so these shares needn't show which atom is held most loosely.", "At 300 K its phonons are strongly damped. Heat then also shifts their frequencies, which is left out, and can change the value by a third or more.", "A separate calculation of its harmonic spectrum, by frozen waves, found no imaginary mode at its own wavevectors.", "The remaining notes are on the crystal's structure and ground state.", "The crystal lies 5 meV per atom above another structure of this formula, one built by analogy with a form of K₂TcF₆, in space group P-3m1.", "The magnetic order is undecided, since the lowest states are too close to rank with confidence.", "The gap depends on the order: in r²SCAN+U and on the same k-points, another state, with a net moment of 3.0 μB per formula unit, has a gap that is 0.08 eV narrower."]}, "run_times": {"this_property": ["Drawing of randomly displaced supercells: 1 s on 4 vCPUs (AMD EPYC).", "r²SCAN+U single point, 32 runs (spin-polarised): from 12 s (54 atoms, 6 k-points) to 44 s (90 atoms, 2×2×2 k-mesh) on 16 vCPUs, summing to 13 min.", "PBEsol+U single point, 2 runs (18 atoms, spin-polarised): 8 s (36 k-points) and 19 s (150 k-points) on 4 vCPUs (AMD EPYC).", "PBEsol+U relaxation (18 atoms, 36 k-points, spin-polarised, 5 steps): 17 s on 4 vCPUs (AMD EPYC).", "PBEsol+U single point with band energies, 3 runs (18 atoms, 150 k-points, spin-polarised): from 10 s (bands at 19 k-points) to 14 s (bands at 65 k-points) on 16 vCPUs (AMD EPYC), summing to 34 s.", "PBEsol+U DFPT permittivity and Born charges with their ground state (18 atoms, 36 k-points, further k-points of its own for the field's response, spin-polarised): 15 s on 16 vCPUs (AMD EPYC).", "phono3py and FourPhonon, phonon Boltzmann transport with three-phonon scattering and randomly sampled four-phonon processes, after a fit of force constants to given forces (9 atoms, 1,331 three-phonon q-points): 63 s on 16 vCPUs (AMD EPYC).", "Together these used 4.1 vCPU-hours."]}}